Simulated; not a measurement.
{"formula": "Np2O2S", "space_group": "P-3m1", "property": "refractive index and optical absorption", "method": {"name": "r²SCAN by independent particles, moved to HSE06's gap, without excitons, local fields, phonons or spin–orbit coupling", "program": "dft", "known_error": "We have no test on magnets, and in our tests on 54 other crystals with direct gaps over 1.2 eV, it missed the refractive index measured below the gap by 3% on average."}, "notes": ["Spin–orbit coupling, which is left out, splits a partly filled f shell, and may change the gap and this spectrum markedly.", "The onsets share the error of HSE06's gap. We have no test on such magnets, and in our tests on four magnetic dioxides of actinides HSE06 missed the measured gap by 0.3 eV on average.", "The remaining notes are on the crystal's structure and ground state.", "A partly filled 5f shell has several states in r²SCAN, and a calculation can end in one that is up to 0.1 eV per atom above the lowest, with another gap and another ranking of the magnetic orders.", "The ground state's moments on neptunium are the spins alone, without the orbital moments that spin–orbit coupling brings. The real moments on neptunium, and their order, may be quite different, or they may vanish.", "r²SCAN puts the filled 5f levels of neptunium too high and the empty ones too low, so the real gap may be much wider than r²SCAN's, as it was by 1.5 to 2 eV in our tests of three dioxides.", "With spin–orbit coupling a gap in r²SCAN is usually too narrow, so it needn't be nearer the real one than the gap without.", "r²SCAN can choose the wrong magnetic order, or give one to a crystal that really has none."], "caution": "Some of these results are doubtful; see the notes after them.", "values": {"refractive_index_at_long_wavelengths": 2.66, "electronic_permittivity": 7.1, "refractive_index_at_589_nm": 3.58, "refractive_index_at_589_nm_by_polarisation": {"across c": 3.68, "along c": 3.36}, "birefringence_at_long_wavelengths": 0.078, "birefringence_at_589_nm": 0.904, "abbe_number": null, "onset_of_direct_absorption_at_1_per_μm_eV": 2.09, "onset_above_band_gap_eV": 0.06, "onset_of_direct_absorption_at_10_per_μm_eV": 2.23, "direct_absorption_at_589_nm_per_μm": 2.1, "efficiency_of_an_ideal_solar_cell_0.5_μm_thick_by_direct_absorption_percent": 20.0}, "structure": {"cell": {"a": 3.927, "c": 6.839}, "sites": [["Np", "2d", "1/3", "2/3", 0.2783], ["O", "2d", "1/3", "2/3", 0.6272], ["S", "1a", 0, 0, 0]], "relaxed_in": "r²SCAN", "starting_structure": "a calculated one from the Materials Project"}, "ground_state": {"method": "r²SCAN", "program": "dft", "energy_above_hull_meV_per_atom": 0, "magnetic_order": "antiferromagnetic"}, "notes_on_the_results": {"notes": ["Every transition is moved up by 1.10 eV, which makes the least direct gap 2.09 eV, as in HSE06. The band gap in HSE06 is 2.03 eV, and without phonons nothing is absorbed between the two.", "The transition across r²SCAN's least direct gap is forbidden or nearly so: its Kane energy 2|p|²/m is under 0.01 eV. No transition at that point up to 3.0 eV higher has a mean Kane energy of 1 eV.", "Some polarisation reaches 1 per μm at 2.09 eV, and at 2.20 eV all of them do, a spread of 0.10 eV. By axis, it is first reached at 2.09 eV across c and 2.15 eV along c.", "Up to 9 eV, the mean ε₂, smoothed by 0.1 eV, has peaks of 8.3 at 2.5 eV and 5.9 at 7.7 eV.", "Light of 589 nm lies above the direct gap, so the index there is the real part of a complex one, which we haven't tested and which can change fast with the wavelength. The mean index rises by 0.0023 from 656 to 486 nm, for an Abbe number of 1106.2, which doesn't count, since the crystal absorbs at or near those wavelengths.", "Sunlight (AM1.5G) offers 13.8 mA/cm² above the band gap of 2.03 eV, of which a film 500 nm thick on a mirror, with no reflection at its front, absorbs 12.6 by direct transitions. With only the radiative loss of a perfect absorber with that gap, a film's efficiency would be 20.0%. That is as uncertain as the absorption near the edge.", "The shift exceeds the gap that it corrects, so the strength of the absorption near the edge is uncertain. Where that absorption is strong, the index is uncertain too, even at long wavelengths. In a magnet one shift for all transitions is crude, and those within an ion's own shell, which colour many such crystals, are missing. Its magnetic order, with its orbitals, has less symmetry than the given structure, and so adds to any difference between polarisations. Domains, or warmth, would average that part out. With Np, spin–orbit coupling could lower the edge by anything from almost nothing to about 1.2 eV, and no value from this spectrum is corrected for that. If p, d or f levels of Np form a band edge, spin–orbit coupling mixes them, which can brighten a weak or forbidden transition, though not one that parity forbids, and can shrink the spread between polarisations. r²SCAN misplaces the f levels of Np, so the transitions from or to them are unreliable.", "The order of its spins splits polarisations that the given structure makes alike, so the spread of the onsets is unsure, and the birefringence may owe something to that order.", "The remaining notes are on the crystal's structure and ground state.", "In its magnetic order, a distortion strains the crystal by up to 0.5% and shifts atoms by up to 0.03 Å, which is averaged out in the structure that is given."]}, "run_times": {"this_property": ["HSE06 single point with band energies, 2 runs (10 atoms, 48 k-points, bands at 12 k-points, spin-polarised): 8.8 to 17 min each on 16 vCPUs (AMD EPYC).", "PBEsol+U single point, 2 runs (10 atoms, 18 k-points, spin-polarised): 8 to 35 s each on 4 vCPUs (AMD EPYC).", "PBEsol+U search for the lowest filling of the orbitals (10 atoms, 18 k-points, spin-polarised, light settings): 99 s on 4 vCPUs (AMD EPYC).", "r²SCAN single point with independent-particle optics, 2 runs (10 atoms, 216 k-points, spin-polarised): 2.1 min (1 k-point for the optics, 63 empty bands) and 7.3 min (85 empty bands, k·p interpolation between the k-points) on 16 vCPUs (AMD EPYC).", "Together these used 9.6 vCPU-hours."]}}